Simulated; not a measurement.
{"formula": "Ta4Ir", "space_group": "I4/m", "property": "electric field gradients and quadrupole couplings", "method": {"name": "r²SCAN", "program": "dft", "known_error": "These runs use's own PAW data, which differ from the ground state's."}, "notes": ["The gradients are for atoms at rest. Vzz is the tensor's principal value of largest size. A coupling is the size of eQVzz/h, for the isotope's tabulated quadrupole moment Q (Stone, IAEA, INDC(NDS)-0833, 2021).", "Spin–orbit coupling is left out, which can move the gradients at and beside Ta and Ir. In our tests it moved some heavy elements' by next to nothing, and Bi's in Bi₂Se₃ by over half."], "caution": "Some of these results are doubtful; see the notes after them.", "values": {"sites": {"Ta": {"Vzz_1e21_V_per_m2": 11.4, "asymmetry": 0.21, "isotope": "181Ta", "quadrupole_coupling_size_MHz": 875, "highest_NQR_line_MHz": 187}, "Ir": {"Vzz_1e21_V_per_m2": 22.1, "asymmetry": 0.0, "Vzz_axis": "along c", "isotope": "191Ir", "quadrupole_coupling_size_MHz": 435, "highest_NQR_line_MHz": 218}}}, "structure": {"cell": {"a": 7.172, "c": 3.325}, "sites": [["Ta", "8h", 0.2022, 0.4009, 0], ["Ir", "2a", 0, 0, 0]], "relaxed_in": "r²SCAN", "starting_structure": "a calculated one from the Alexandria database"}, "ground_state": {"method": "r²SCAN", "program": "dft", "energy_above_hull_meV_per_atom": 94, "magnetic_order": "none"}, "notes_on_the_results": {"notes": ["By Löwdin's projections in the DFT code, Ir's d orbitals hold 7.85 electrons, and dxy + dx²−y² − (dxz + dyz)/2 − dz² is −0.10, with z along the axis of Vzz. These counts move charge from anions to cations, so they compare only between sites with like neighbours, and to about 0.03 electron. A positive imbalance makes Vzz more positive, but uneven p orbitals, which aren't counted, often outweigh it.", "The gradient at Ir is less sure than the known error says.", "At Ta, a coarser mesh of k-points may change the gradient by up to a quarter, or by 0.04 × 10²¹ V/m² where it is small."]}, "run_times": {"this_property": ["r²SCAN single point with electric field gradients (5 atoms, 5,184 k-points): 44 s on 4 vCPUs (Intel Xeon).", "r²SCAN single point with electric field gradients on a coarser k-mesh as a check (5 atoms, 2,187 k-points): 46 s on 4 vCPUs (Intel Xeon).", "r²SCAN single point (5 atoms, 1,029 k-points): 32 s on 4 vCPUs (Intel Xeon).", "Together these used 8.1 vCPU-minutes."]}}